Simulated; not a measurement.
{"formula": "Cs4BaCa3F12", "space_group": "Im-3m", "property": "effective masses", "method": {"name": "r²SCAN without spin–orbit coupling or phonons, as the bare bands' conductivity masses, averaged over each edge's carriers at 300 K", "program": "The DFT code and BoltzTraP2 26.3.1", "known_error": "We have no test on bands as narrow as its holes', whose masses depend strongly on the functional, and whose real carriers often hop as small polarons, while in our tests the electrons' masses of 12 semiconductors were 8% off HSE06's."}, "notes": ["The distance to the next band is the least at one k-point, among the states within 0.1 eV of the edge.", "The calculated cell is nearly 4 copies of a smaller one. That folds the bands, so the next band can be the same one, brought from another wavevector.", "The remaining notes are on the crystal's structure and ground state.", "The gap of a halide in r²SCAN is typically 25 to 35% too narrow, by our tests."], "structure": {"cell": {"a": 9.308}, "sites": [["Cs", "8c", 0.25, 0.25, 0.25], ["Ba", "2a", 0, 0, 0], ["Ca", "6b", 0, 0.5, 0.5], ["F", "12d", 0.25, 0, 0.5], ["F", "12e", 0.2668, 0, 0]], "relaxed_in": "r²SCAN", "starting_structure": "a calculated one from the Alexandria database"}, "values": {"electron_mass_mₑ": 0.47, "electron_density_of_states_mass_mₑ": 0.46, "effective_density_of_conduction_states_at_300_K_per_cm3": 7.9e+18, "distance_to_the_next_conduction_band_eV": 0.92, "hole_mass_mₑ": 9.0, "hole_density_of_states_mass_mₑ": 26, "effective_density_of_valence_states_at_300_K_per_cm3": 3.3e+21, "distance_to_the_next_valence_band_eV": 0.0}, "ground_state": {"method": "r²SCAN", "program": "dft", "energy_above_hull_meV_per_atom": 38, "magnetic_order": "none"}, "run_times": {"this_property": ["r²SCAN single point with band energies, 3 runs (20 atoms, 3×3×3 k-mesh): from 10 s (bands at 10 k-points) to 12 s (bands at 8 k-points) on 4 vCPUs (Intel Xeon), summing to 32 s.", "r²SCAN single point with band energies, 4 runs (20 atoms, 3×3×3 k-mesh): from 13 s (bands at 61 k-points) to 40 s (bands at 320 k-points) on 16 vCPUs (Intel Xeon), summing to 1.9 min.", "BoltzTraP2, band interpolation and Boltzmann transport (20 atoms, 17 bands, 187 irreducible k-points): 9 s on 4 vCPUs (AMD EPYC).", "Together these used 33 vCPU-minutes."]}}